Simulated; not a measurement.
{"formula": "Nb6Fe16Si7", "space_group": "Fm-3m", "property": "Bader charges", "method": {"name": "r²SCAN, with Bader's analysis of the density", "program": "our DFT code", "known_error": "In our tests on over 100 crystals, our DFT code's and VASP's mean charges of an element differed by 0.01 e in the median, and by about 0.3 e at most, in perchlorates, where our DFT code's match a calculation with all the electrons."}, "notes": ["Sites are numbered by element in the order of the structure's list, and are given only where an element's atoms differ by 0.05 e or more.", "A Bader charge is not an oxidation state: in a salt it's usually smaller, and in an alloy it also counts how the atoms share the space.", "Our own script averages the atoms' charges, and gives any maximum of the density on a bond between two like atoms of a non-metal or metalloid to those atoms.", "Electrons between the atoms, as in an electride, count as an atom's unless the density has a maximum there.", "The remaining notes are on the crystal's structure and ground state.", "r²SCAN puts the magnetic metals Cr, Fe and Co too low in energy beside many of their compounds, so one that has been made can seem unstable, most of all where that element is among its competing phases.", "r²SCAN can give a metal moments that are too large, or that the real one lacks, and can choose the wrong order."], "caution": "The crystal's structure or ground state is in some doubt; see the notes after the results.", "structure": {"cell": {"a": 11.38}, "sites": [["Nb", "24e", 0.3013, 0, 0], ["Fe", "32f", 0.1193, 0.1193, 0.1193], ["Fe", "32f", 0.3286, 0.3286, 0.3286], ["Si", "4a", 0, 0, 0], ["Si", "24d", 0, 0.25, 0.25]], "relaxed_in": "r²SCAN", "starting_structure": "a calculated one from the Materials Project"}, "values": {"mean_charges_e": {"Nb": 0.97, "Fe": -0.18, "Si": -0.43}, "charges_of_unlike_sites_e": {"Fe1": -0.05, "Fe2": -0.3, "Si1": -0.34, "Si2": -0.44}, "mean_basin_volumes_Å3": {"Nb": 15.2, "Fe": 11.6, "Si": 13.2}}, "ground_state": {"method": "r²SCAN", "program": "our DFT code", "energy_above_hull_meV_per_atom": 76, "magnetic_order": "antiferromagnetic"}, "notes_on_the_results": {"notes": ["The remaining notes are on the crystal's structure and ground state.", "In its magnetic order, a distortion strains the crystal by up to 0.6% and shifts atoms by up to 0.05 Å, which is averaged out in the structure that is given."]}, "run_times": {"this_property": ["Our DFT code, r²SCAN single point with Bader charges (58 atoms, 108 k-points, spin-polarised): 4.2 min on 16 vCPUs (AMD EPYC)."]}}